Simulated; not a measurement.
{"material": "amorphous Sc₀.₇Ga₀.₃O₁.₅ on GaN", "family": "amorphous insulators on GaN and silicon carbide", "design": {"channel": "GaN", "host": "Sc", "guest": "Ga", "share": 0.3, "nitrogen": 0}, "what": "one periodic stack of amorphous Sc₀.₇Ga₀.₃O₁.₅ and GaN(0001), with two interfaces", "formula": "Ga134Sc32H18N120O78", "method": "Quenched from the melt with the learned potential PET-MAD, and partly relaxed in r²SCAN with the channel's inner planes held. The barriers use this stack's line-up, HSE06 edges for the channel, and dielectric-dependent PBE0 edges for the vibrating glass. The channel is two mirrored halves, whose backs are capped with hydrogen and face each other across a gap.", "check_against_measurements": {"summary": "Barriers for holes were compared with 18 photoemission values from three groups, mostly of simple oxides on GaN. A change of insulator within one group's values was 0.63 eV off, against 1.03 eV for predicting no change, but among the metal oxides alone it was hardly better than predicting no change. Barriers for electrons failed the same check (1.6 eV off, no better than no change), and oxynitrides, the interface's own dipole and the other properties are unchecked.", "properties": {"barrier for holes": {"bar": "missed, with an error in a change of 0.63 eV, where 0.5 was allowed and predicting no change gives 1.03", "least_change_taken_as_resolved": "0.65 eV"}}, "failed": {"barrier for electrons": "an error in a change of 1.63 eV, against a bar of 0.50 and 1.60 for predicting no change"}}, "known_limit": "Against 12 measured cases on GaN and SiC, ten of this method's conduction edges were within about 0.8 eV, as often high as low. MgO's was about 3 eV too low, and that of an oxide of Al and Ti 1.5 eV too high. So a change in the barrier for electrons between insulators was no better than predicting none.", "caveats": ["By our own rule, a cell is partly crystallised if its cations' strongest Bragg peak is over half a perfect crystal's. Glassy ones have 0.15 to 0.4 of it, and some lie between.", "The hybrid's gaps of these glasses can miss those of real films by about 2 eV either way. Silica's is 9.9 eV against a measured 8.9 (Afanas'ev and Stesmans, 2000), and MgO's barriers on GaN are 2.3 eV for holes and 0.1 for electrons, against a measured 1.2 and 2.8 (Supardan and colleagues, 2019)."], "quench_ps": 13.8, "partly_crystallised": false, "strongest_bragg_peak_of_the_cations": 0.475, "barriers_ev": {"electrons": 1.3, "holes": 1.259}, "r2scan_gap_at_one_k_point_ev": 2.406, "largest_force_left_ev_angstrom": 0.049, "structure_from_learned_potential": {"lattice_angstrom": [[9.567, 5.524, 0.0], [-9.567, 5.524, 0.0], [0.0, 0.0, 46.176]], "sites_fractional": [["Ga", 0.9986, 0.5018, 0.6079], ["Ga", 0.1615, 0.8336, 0.6072], ["Ga", 0.9973, 0.9962, 0.6068], ["Ga", 0.1629, 0.3323, 0.6082], ["Ga", 0.3271, 0.6642, 0.6084], ["Ga", 0.3306, 0.1658, 0.6066], ["Ga", 0.4954, 0.5, 0.6073], ["Ga", 0.662, 0.8326, 0.6084], ["Ga", 0.4961, 0.999, 0.6077], ["Ga", 0.6649, 0.3326, 0.607], ["Ga", 0.8275, 0.6629, 0.6056], ["Ga", 0.829, 0.1662, 0.6077], ["N", 0.1642, 0.6683, 0.5938], ["N", 0.33, 0.9982, 0.5934], ["N", 0.1632, 0.1656, 0.5937], ["N", 0.3283, 0.4988, 0.5939], ["N", 0.4943, 0.8312, 0.5942], ["N", 0.4983, 0.3343, 0.5936], ["N", 0.6619, 0.6661, 0.5934], ["N", 0.8299, 0.9988, 0.5942], ["N", 0.6626, 0.1648, 0.5937], ["N", 0.8308, 0.4977, 0.5931], ["N", 0.995, 0.8304, 0.5929], ["N", 0.9965, 0.3337, 0.5942], ["Ga", 0.1666, 0.6669, 0.5516], ["Ga", 0.3331, 0.9995, 0.5513], ["Ga", 0.1663, 0.1668, 0.5514], ["Ga", 0.3327, 0.4999, 0.5516], ["Ga", 0.4992, 0.8329, 0.5518], ["Ga", 0.5001, 0.3337, 0.5513], ["Ga", 0.6658, 0.6668, 0.5513], ["Ga", 0.8327, 0.9996, 0.5517], ["Ga", 0.6662, 0.1663, 0.5514], ["Ga", 0.8333, 0.4995, 0.5511], ["Ga", 0.9998, 0.8332, 0.5509], ["Ga", 0.9997, 0.3335, 0.5518], ["N", 0.0, 0.5, 0.5375], ["N", 0.1667, 0.8333, 0.5375], ["N", 0.0, 0.0, 0.5375], ["N", 0.1667, 0.3333, 0.5375], ["N", 0.3333, 0.6667, 0.5375], ["N", 0.3333, 0.1667, 0.5375], ["N", 0.5, 0.5, 0.5375], ["N", 0.6667, 0.8333, 0.5375], ["N", 0.5, 0.0, 0.5375], ["N", 0.6667, 0.3333, 0.5375], ["N", 0.8333, 0.6667, 0.5375], ["N", 0.8333, 0.1667, 0.5375], ["Ga", 0.0, 0.5, 0.4951], ["Ga", 0.1667, 0.8333, 0.4951], ["Ga", 0.0, 0.0, 0.4951], ["Ga", 0.1667, 0.3333, 0.4951], ["Ga", 0.3333, 0.6667, 0.4951], ["Ga", 0.3333, 0.1667, 0.4951], ["Ga", 0.5, 0.5, 0.4951], ["Ga", 0.6667, 0.8333, 0.4951], ["Ga", 0.5, 0.0, 0.4951], ["Ga", 0.6667, 0.3333, 0.4951], ["Ga", 0.8333, 0.6667, 0.4951], ["Ga", 0.8333, 0.1667, 0.4951], ["N", 0.1667, 0.6667, 0.4813], ["N", 0.3333, 1.0, 0.4813], ["N", 0.1667, 0.1667, 0.4813], ["N", 0.3333, 0.5, 0.4813], ["N", 0.5, 0.8333, 0.4813], ["N", 0.5, 0.3333, 0.4813], ["N", 0.6667, 0.6667, 0.4813], ["N", 0.8333, 1.0, 0.4813], ["N", 0.6667, 0.1667, 0.4813], ["N", 0.8333, 0.5, 0.4813], ["N", 0.0, 0.8333, 0.4813], ["N", 1.0, 0.3333, 0.4813], ["Ga", 0.1667, 0.6667, 0.4389], ["Ga", 0.3333, 1.0, 0.4389], ["Ga", 0.1667, 0.1667, 0.4389], ["Ga", 0.3333, 0.5, 0.4389], ["Ga", 0.5, 0.8333, 0.4389], ["Ga", 0.5, 0.3333, 0.4389], ["Ga", 0.6667, 0.6667, 0.4389], ["Ga", 0.8333, 1.0, 0.4389], ["Ga", 0.6667, 0.1667, 0.4389], ["Ga", 0.8333, 0.5, 0.4389], ["Ga", 0.0, 0.8333, 0.4389], ["Ga", 1.0, 0.3333, 0.4389], ["N", 0.0, 0.5, 0.425], ["N", 0.1667, 0.8333, 0.425], ["N", 0.0, 0.0, 0.425], ["N", 0.1667, 0.3333, 0.425], ["N", 0.3333, 0.6667, 0.425], ["N", 0.3333, 0.1667, 0.425], ["N", 0.5, 0.5, 0.425], ["N", 0.6667, 0.8333, 0.425], ["N", 0.5, 0.0, 0.425], ["N", 0.6667, 0.3333, 0.425], ["N", 0.8333, 0.6667, 0.425], ["N", 0.8333, 0.1667, 0.425], ["Ga", 0.0, 0.5, 0.3826], ["Ga", 0.1667, 0.8333, 0.3826], ["Ga", 0.0, 0.0, 0.3826], ["Ga", 0.1667, 0.3333, 0.3826], ["Ga", 0.3333, 0.6667, 0.3826], ["Ga", 0.3333, 0.1667, 0.3826], ["Ga", 0.5, 0.5, 0.3826], ["Ga", 0.6667, 0.8333, 0.3826], ["Ga", 0.5, 0.0, 0.3826], ["Ga", 0.6667, 0.3333, 0.3826], ["Ga", 0.8333, 0.6667, 0.3826], ["Ga", 0.8333, 0.1667, 0.3826], ["N", 0.1667, 0.6667, 0.3688], ["N", 0.3333, 1.0, 0.3688], ["N", 0.1667, 0.1667, 0.3688], ["N", 0.3333, 0.5, 0.3688], ["N", 0.5, 0.8333, 0.3688], ["N", 0.5, 0.3333, 0.3688], ["N", 0.6667, 0.6667, 0.3688], ["N", 0.8333, 1.0, 0.3688], ["N", 0.6667, 0.1667, 0.3688], ["N", 0.8333, 0.5, 0.3688], ["N", 0.0, 0.8333, 0.3688], ["N", 1.0, 0.3333, 0.3688], ["H", 0.3333, 1.0, 0.3467], ["H", 0.1667, 0.1667, 0.3467], ["H", 0.3333, 0.5, 0.3467], ["H", 0.5, 0.8333, 0.3467], ["H", 0.6667, 0.6667, 0.3467], ["H", 0.6667, 0.1667, 0.3467], ["H", 0.8333, 0.5, 0.3467], ["H", 0.0, 0.8333, 0.3467], ["H", 1.0, 0.3333, 0.3467], ["Ga", 0.0004, 0.501, 0.0003], ["Ga", 0.1694, 0.8357, 0.0005], ["Ga", 0.0035, 0.0018, 0.9998], ["Ga", 0.1693, 0.3348, 0.0008], ["Ga", 0.3361, 0.6693, 0.0007], ["Ga", 0.3393, 0.1725, 0.9991], ["Ga", 0.5029, 0.5006, 0.0001], ["Ga", 0.6687, 0.8345, 0.001], ["Ga", 0.503, 0.0026, 0.9996], ["Ga", 0.6718, 0.3357, 0.9991], ["Ga", 0.8344, 0.668, 0.9991], ["Ga", 0.8374, 0.1695, 0.0007], ["N", 0.168, 0.6679, 0.0138], ["N", 0.3369, 0.0046, 0.0132], ["N", 0.1717, 0.1692, 0.0138], ["N", 0.3355, 0.502, 0.0141], ["N", 0.5007, 0.8362, 0.0143], ["N", 0.505, 0.3349, 0.0135], ["N", 0.6682, 0.6672, 0.0139], ["N", 0.8371, 0.0021, 0.0138], ["N", 0.6693, 0.1676, 0.0137], ["N", 0.8348, 0.501, 0.014], ["N", 0.0025, 0.8356, 0.0139], ["N", 0.0031, 0.3357, 0.0142], ["Ga", 0.1667, 0.6667, 0.0562], ["Ga", 0.3341, 0.0009, 0.0559], ["Ga", 0.1675, 0.1668, 0.0561], ["Ga", 0.3339, 0.5004, 0.0562], ["Ga", 0.5, 0.8339, 0.0563], ["Ga", 0.5009, 0.3335, 0.0559], ["Ga", 0.6671, 0.6665, 0.056], ["Ga", 0.8342, 0.0004, 0.0562], ["Ga", 0.6669, 0.1669, 0.056], ["Ga", 0.8332, 0.5, 0.056], ["Ga", 0.0, 0.8335, 0.056], ["Ga", 0.0004, 0.3337, 0.0564], ["N", 0.0, 0.5, 0.0701], ["N", 0.1667, 0.8333, 0.0701], ["N", 0.0, 0.0, 0.0701], ["N", 0.1667, 0.3333, 0.0701], ["N", 0.3333, 0.6667, 0.0701], ["N", 0.3333, 0.1667, 0.0701], ["N", 0.5, 0.5, 0.0701], ["N", 0.6667, 0.8333, 0.0701], ["N", 0.5, 0.0, 0.0701], ["N", 0.6667, 0.3333, 0.0701], ["N", 0.8333, 0.6667, 0.0701], ["N", 0.8333, 0.1667, 0.0701], ["Ga", 0.0, 0.5, 0.1125], ["Ga", 0.1667, 0.8333, 0.1125], ["Ga", 0.0, 0.0, 0.1125], ["Ga", 0.1667, 0.3333, 0.1125], ["Ga", 0.3333, 0.6667, 0.1125], ["Ga", 0.3333, 0.1667, 0.1125], ["Ga", 0.5, 0.5, 0.1125], ["Ga", 0.6667, 0.8333, 0.1125], ["Ga", 0.5, 0.0, 0.1125], ["Ga", 0.6667, 0.3333, 0.1125], ["Ga", 0.8333, 0.6667, 0.1125], ["Ga", 0.8333, 0.1667, 0.1125], ["N", 0.1667, 0.6667, 0.1264], ["N", 0.3333, 1.0, 0.1264], ["N", 0.1667, 0.1667, 0.1264], ["N", 0.3333, 0.5, 0.1264], ["N", 0.5, 0.8333, 0.1264], ["N", 0.5, 0.3333, 0.1264], ["N", 0.6667, 0.6667, 0.1264], ["N", 0.8333, 1.0, 0.1264], ["N", 0.6667, 0.1667, 0.1264], ["N", 0.8333, 0.5, 0.1264], ["N", 0.0, 0.8333, 0.1264], ["N", 1.0, 0.3333, 0.1264], ["Ga", 0.1667, 0.6667, 0.1687], ["Ga", 0.3333, 1.0, 0.1687], ["Ga", 0.1667, 0.1667, 0.1687], ["Ga", 0.3333, 0.5, 0.1687], ["Ga", 0.5, 0.8333, 0.1687], ["Ga", 0.5, 0.3333, 0.1687], ["Ga", 0.6667, 0.6667, 0.1687], ["Ga", 0.8333, 1.0, 0.1687], ["Ga", 0.6667, 0.1667, 0.1687], ["Ga", 0.8333, 0.5, 0.1687], ["Ga", 0.0, 0.8333, 0.1687], ["Ga", 1.0, 0.3333, 0.1687], ["N", 0.0, 0.5, 0.1826], ["N", 0.1667, 0.8333, 0.1826], ["N", 0.0, 0.0, 0.1826], ["N", 0.1667, 0.3333, 0.1826], ["N", 0.3333, 0.6667, 0.1826], ["N", 0.3333, 0.1667, 0.1826], ["N", 0.5, 0.5, 0.1826], ["N", 0.6667, 0.8333, 0.1826], ["N", 0.5, 0.0, 0.1826], ["N", 0.6667, 0.3333, 0.1826], ["N", 0.8333, 0.6667, 0.1826], ["N", 0.8333, 0.1667, 0.1826], ["Ga", 0.0, 0.5, 0.225], ["Ga", 0.1667, 0.8333, 0.225], ["Ga", 0.0, 0.0, 0.225], ["Ga", 0.1667, 0.3333, 0.225], ["Ga", 0.3333, 0.6667, 0.225], ["Ga", 0.3333, 0.1667, 0.225], ["Ga", 0.5, 0.5, 0.225], ["Ga", 0.6667, 0.8333, 0.225], ["Ga", 0.5, 0.0, 0.225], ["Ga", 0.6667, 0.3333, 0.225], ["Ga", 0.8333, 0.6667, 0.225], ["Ga", 0.8333, 0.1667, 0.225], ["N", 0.1667, 0.6667, 0.2388], ["N", 0.3333, 1.0, 0.2388], ["N", 0.1667, 0.1667, 0.2388], ["N", 0.3333, 0.5, 0.2388], ["N", 0.5, 0.8333, 0.2388], ["N", 0.5, 0.3333, 0.2388], ["N", 0.6667, 0.6667, 0.2388], ["N", 0.8333, 1.0, 0.2388], ["N", 0.6667, 0.1667, 0.2388], ["N", 0.8333, 0.5, 0.2388], ["N", 0.0, 0.8333, 0.2388], ["N", 1.0, 0.3333, 0.2388], ["H", 0.3333, 1.0, 0.2609], ["H", 0.1667, 0.1667, 0.2609], ["H", 0.3333, 0.5, 0.2609], ["H", 0.5, 0.8333, 0.2609], ["H", 0.6667, 0.6667, 0.2609], ["H", 0.6667, 0.1667, 0.2609], ["H", 0.8333, 0.5, 0.2609], ["H", 0.0, 0.8333, 0.2609], ["H", 1.0, 0.3333, 0.2609], ["Sc", 0.8317, 0.4995, 0.6727], ["O", 0.9621, 0.1679, 0.7062], ["O", 0.3371, 0.4942, 0.917], ["O", 0.6115, 0.9948, 0.6991], ["Sc", 0.4858, 0.8206, 0.6735], ["O", 0.9834, 0.3033, 0.7537], ["O", 0.8335, 0.0321, 0.9094], ["O", 0.8479, 0.1775, 0.9601], ["O", 0.5306, 0.3528, 0.9064], ["O", 0.5137, 0.729, 0.8505], ["Sc", 0.6771, 0.0001, 0.9374], ["Ga", 0.9828, 0.3463, 0.7145], ["O", 0.3222, 0.8754, 0.8451], ["O", 0.1652, 0.527, 0.8491], ["Sc", 0.3378, 0.5372, 0.833], ["O", 0.1885, 0.1905, 0.9137], ["Ga", 0.8832, 0.0211, 0.8341], ["O", 0.4866, 0.4949, 0.6477], ["Sc", 0.3065, 0.4793, 0.6761], ["O", 0.5057, 0.0074, 0.9585], ["O", 0.1496, 0.8487, 0.6475], ["O", 0.0404, 0.6864, 0.86], ["O", 0.1403, 0.142, 0.7518], ["Ga", 0.5685, 0.0182, 0.7359], ["O", 0.5318, 0.0217, 0.8106], ["Ga", 0.3376, 0.3469, 0.9383], ["O", 0.6351, 0.8131, 0.6477], ["O", 0.0564, 0.7782, 0.7534], ["O", 0.3673, 0.3812, 0.855], ["O", 0.6793, 0.321, 0.9591], ["Sc", 0.2252, 0.8443, 0.7275], ["O", 0.2962, 0.8091, 0.6895], ["Ga", 0.477, 0.8531, 0.8295], ["O", 0.4816, 0.6547, 0.6925], ["Sc", 0.024, 0.514, 0.8804], ["Sc", 0.0333, 0.3504, 0.7936], ["O", 0.6599, 0.4929, 0.6941], ["O", 0.9949, 0.9855, 0.6473], ["O", 0.056, 0.8531, 0.9099], ["Sc", 0.1682, 0.6838, 0.8237], ["O", 0.0093, 0.7797, 0.8082], ["O", 0.4197, 0.2985, 0.7503], ["O", 0.7108, 0.0185, 0.7598], ["Sc", 0.0007, 0.684, 0.9374], ["O", 0.3925, 0.9116, 0.7482], ["O", 0.3451, 0.6961, 0.8087], ["Sc", 0.0547, 0.9437, 0.7806], ["O", 0.555, 0.2593, 0.8406], ["O", 0.5151, 0.1947, 0.6956], ["O", 0.4958, 0.9999, 0.6484], ["Sc", 0.3289, 0.005, 0.6702], ["O", 0.7001, 0.5354, 0.8661], ["Ga", 0.9753, 0.8182, 0.6648], ["O", 0.3364, 0.6722, 0.9599], ["O", 0.1734, 0.6662, 0.9119], ["Sc", 0.3504, 0.8366, 0.9339], ["O", 0.8512, 0.6706, 0.9604], ["Sc", 0.6512, 0.6674, 0.673], ["Sc", 0.8331, 0.1774, 0.8801], ["Ga", 0.6783, 0.1272, 0.7856], ["O", 0.2404, 0.0604, 0.8593], ["O", 0.8356, 0.8471, 0.8503], ["O", 0.8542, 0.3562, 0.8623], ["O", 0.9994, 0.5289, 0.6474], ["Sc", 0.1797, 0.5055, 0.9358], ["O", 0.6647, 0.6794, 0.9085], ["Sc", 0.6183, 0.3523, 0.7325], ["O", 0.3433, 0.998, 0.9124], ["O", 0.7811, 0.5383, 0.7485], ["O", 0.8394, 0.8066, 0.6921], ["O", 0.6732, 0.3353, 0.6475], ["Sc", 0.6751, 0.8288, 0.8783], ["O", 0.7934, 0.5193, 0.8146], ["Ga", 0.2813, 0.2569, 0.7795], ["Sc", 0.9875, 0.1491, 0.6649], ["Sc", 0.1765, 0.0091, 0.9365], ["O", 0.9999, 0.6857, 0.6932], ["O", 0.8181, 0.2659, 0.8064], ["O", 0.151, 0.3216, 0.6482], ["Sc", 0.5182, 0.6658, 0.9364], ["O", 0.3057, 0.6492, 0.6489], ["O", 0.6244, 0.1976, 0.754], ["Ga", 0.2772, 0.1881, 0.7225], ["O", 0.4884, 0.4919, 0.9604], ["Ga", 0.7041, 0.5356, 0.9072], ["O", 0.6956, 0.1835, 0.9135], ["O", 0.8226, 0.6607, 0.6459], ["Ga", 0.5254, 0.3775, 0.8649], ["O", 0.349, 0.1637, 0.646], ["O", 0.0008, 0.4966, 0.9598], ["O", 0.7229, 0.0122, 0.8528], ["Sc", 0.8694, 0.6867, 0.8424], ["O", 0.1696, 0.3342, 0.9601], ["Sc", 0.9235, 0.6029, 0.7807], ["O", 0.0547, 0.5398, 0.7928], ["O", 0.8948, 0.8856, 0.7521], ["Ga", 0.8396, 0.3456, 0.9376], ["Ga", 0.1478, 0.6433, 0.6724], ["O", 0.2625, 0.097, 0.7979], ["O", 0.3251, 0.3213, 0.6943], ["Sc", 0.672, 0.1672, 0.6739], ["Sc", 0.3818, 0.0738, 0.827], ["O", 0.5241, 0.8381, 0.9129], ["Sc", 0.1965, 0.88, 0.8792], ["O", 0.8576, 0.5095, 0.9131], ["O", 0.0072, 0.1733, 0.8578], ["O", 0.029, 0.0275, 0.9601], ["Sc", 0.4918, 0.3317, 0.6694], ["O", 0.6534, 0.8369, 0.9618], ["O", 0.3538, 0.1902, 0.9574], ["O", 0.9958, 0.3474, 0.9119], ["O", 0.8223, 0.3423, 0.6995], ["O", 0.2398, 0.3776, 0.7994], ["Sc", 0.8816, 0.7286, 0.7271], ["Sc", 0.9128, 0.0751, 0.7486], ["Sc", 0.1935, 0.206, 0.8696], ["O", 0.826, 0.1608, 0.648], ["O", 0.9574, 0.0672, 0.7975], ["O", 0.1823, 0.8435, 0.9601], ["Sc", 0.0022, 0.1629, 0.9354], ["Ga", 0.7486, 0.3519, 0.8314], ["O", 0.1413, 0.4954, 0.6975], ["Sc", 0.5226, 0.1836, 0.931], ["O", 0.2294, 0.0127, 0.7076]]}, "structure_after_r2scan": {"lattice_angstrom": [[9.567, 5.524, 0.0], [-9.567, 5.524, 0.0], [0.0, 0.0, 46.176]], "sites_fractional": [["Ga", 0.9986, 0.5012, 0.6079], ["Ga", 0.1614, 0.833, 0.6073], ["Ga", 0.9971, 0.9952, 0.6068], ["Ga", 0.1626, 0.3312, 0.6083], ["Ga", 0.3268, 0.663, 0.6085], ["Ga", 0.3307, 0.1648, 0.6068], ["Ga", 0.4952, 0.4989, 0.6075], ["Ga", 0.6617, 0.8313, 0.6085], ["Ga", 0.4961, 0.9979, 0.6079], ["Ga", 0.6649, 0.3317, 0.6072], ["Ga", 0.8274, 0.6619, 0.6058], ["Ga", 0.8291, 0.1653, 0.6078], ["N", 0.1642, 0.6676, 0.5939], ["N", 0.3301, 0.9973, 0.5935], ["N", 0.1633, 0.1646, 0.5938], ["N", 0.3283, 0.4979, 0.5941], ["N", 0.4944, 0.8304, 0.5943], ["N", 0.4986, 0.3334, 0.5937], ["N", 0.6618, 0.6651, 0.5935], ["N", 0.8299, 0.998, 0.5942], ["N", 0.6627, 0.164, 0.5939], ["N", 0.8308, 0.497, 0.5932], ["N", 0.9949, 0.8295, 0.5929], ["N", 0.9966, 0.3331, 0.5942], ["Ga", 0.1667, 0.6669, 0.5517], ["Ga", 0.3332, 0.9995, 0.5514], ["Ga", 0.1664, 0.1668, 0.5515], ["Ga", 0.3326, 0.4998, 0.5517], ["Ga", 0.4991, 0.8328, 0.5519], ["Ga", 0.5002, 0.3337, 0.5515], ["Ga", 0.6658, 0.6667, 0.5514], ["Ga", 0.8326, 0.9996, 0.5518], ["Ga", 0.6662, 0.1662, 0.5516], ["Ga", 0.8333, 0.4994, 0.5512], ["Ga", 0.9997, 0.833, 0.551], ["Ga", 0.9997, 0.3335, 0.5519], ["N", 0.0, 0.5, 0.5375], ["N", 0.1667, 0.8333, 0.5375], ["N", 0.0, 0.0, 0.5375], ["N", 0.1667, 0.3333, 0.5375], ["N", 0.3333, 0.6667, 0.5375], ["N", 0.3333, 0.1667, 0.5375], ["N", 0.5, 0.5, 0.5375], ["N", 0.6667, 0.8333, 0.5375], ["N", 0.5, 0.0, 0.5375], ["N", 0.6667, 0.3333, 0.5375], ["N", 0.8333, 0.6667, 0.5375], ["N", 0.8333, 0.1667, 0.5375], ["Ga", 0.0, 0.5, 0.4951], ["Ga", 0.1667, 0.8333, 0.4951], ["Ga", 0.0, 0.0, 0.4951], ["Ga", 0.1667, 0.3333, 0.4951], ["Ga", 0.3333, 0.6667, 0.4951], ["Ga", 0.3333, 0.1667, 0.4951], ["Ga", 0.5, 0.5, 0.4951], ["Ga", 0.6667, 0.8333, 0.4951], ["Ga", 0.5, 0.0, 0.4951], ["Ga", 0.6667, 0.3333, 0.4951], ["Ga", 0.8333, 0.6667, 0.4951], ["Ga", 0.8333, 0.1667, 0.4951], ["N", 0.1667, 0.6667, 0.4813], ["N", 0.3333, 1.0, 0.4813], ["N", 0.1667, 0.1667, 0.4813], ["N", 0.3333, 0.5, 0.4813], ["N", 0.5, 0.8333, 0.4813], ["N", 0.5, 0.3333, 0.4813], ["N", 0.6667, 0.6667, 0.4813], ["N", 0.8333, 1.0, 0.4813], ["N", 0.6667, 0.1667, 0.4813], ["N", 0.8333, 0.5, 0.4813], ["N", 0.0, 0.8333, 0.4813], ["N", 1.0, 0.3333, 0.4813], ["Ga", 0.1667, 0.6667, 0.4389], ["Ga", 0.3333, 1.0, 0.4389], ["Ga", 0.1667, 0.1667, 0.4389], ["Ga", 0.3333, 0.5, 0.4389], ["Ga", 0.5, 0.8333, 0.4389], ["Ga", 0.5, 0.3333, 0.4389], ["Ga", 0.6667, 0.6667, 0.4389], ["Ga", 0.8333, 1.0, 0.4389], ["Ga", 0.6667, 0.1667, 0.4389], ["Ga", 0.8333, 0.5, 0.4389], ["Ga", 0.0, 0.8333, 0.4389], ["Ga", 1.0, 0.3333, 0.4389], ["N", 0.0, 0.5, 0.425], ["N", 0.1667, 0.8333, 0.425], ["N", 0.0, 0.0, 0.425], ["N", 0.1667, 0.3333, 0.425], ["N", 0.3333, 0.6667, 0.425], ["N", 0.3333, 0.1667, 0.425], ["N", 0.5, 0.5, 0.425], ["N", 0.6667, 0.8333, 0.425], ["N", 0.5, 0.0, 0.425], ["N", 0.6667, 0.3333, 0.425], ["N", 0.8333, 0.6667, 0.425], ["N", 0.8333, 0.1667, 0.425], ["Ga", 0.0, 0.5, 0.3826], ["Ga", 0.1667, 0.8333, 0.3826], ["Ga", 0.0, 0.0, 0.3826], ["Ga", 0.1667, 0.3333, 0.3826], ["Ga", 0.3333, 0.6667, 0.3826], ["Ga", 0.3333, 0.1667, 0.3826], ["Ga", 0.5, 0.5, 0.3826], ["Ga", 0.6667, 0.8333, 0.3826], ["Ga", 0.5, 0.0, 0.3826], ["Ga", 0.6667, 0.3333, 0.3826], ["Ga", 0.8333, 0.6667, 0.3826], ["Ga", 0.8333, 0.1667, 0.3826], ["N", 0.1667, 0.6667, 0.3688], ["N", 0.3333, 1.0, 0.3688], ["N", 0.1667, 0.1667, 0.3688], ["N", 0.3333, 0.5, 0.3688], ["N", 0.5, 0.8333, 0.3688], ["N", 0.5, 0.3333, 0.3688], ["N", 0.6667, 0.6667, 0.3688], ["N", 0.8333, 1.0, 0.3688], ["N", 0.6667, 0.1667, 0.3688], ["N", 0.8333, 0.5, 0.3688], ["N", 0.0, 0.8333, 0.3688], ["N", 1.0, 0.3333, 0.3688], ["H", 0.3333, 1.0, 0.3467], ["H", 0.1667, 0.1667, 0.3467], ["H", 0.3333, 0.5, 0.3467], ["H", 0.5, 0.8333, 0.3467], ["H", 0.6667, 0.6667, 0.3467], ["H", 0.6667, 0.1667, 0.3467], ["H", 0.8333, 0.5, 0.3467], ["H", 0.0, 0.8333, 0.3467], ["H", 1.0, 0.3333, 0.3467], ["Ga", 0.0013, 0.5011, 0.0003], ["Ga", 0.1706, 0.8362, 0.0006], ["Ga", 0.0047, 0.0022, 0.9999], ["Ga", 0.17, 0.3351, 0.001], ["Ga", 0.3372, 0.6694, 0.0006], ["Ga", 0.3404, 0.173, 0.9992], ["Ga", 0.5038, 0.5008, 0.0002], ["Ga", 0.6695, 0.8346, 0.001], ["Ga", 0.5042, 0.003, 0.9996], ["Ga", 0.6728, 0.3359, 0.9991], ["Ga", 0.836, 0.6686, 0.9991], ["Ga", 0.8383, 0.1696, 0.0007], ["N", 0.1691, 0.6683, 0.0137], ["N", 0.3381, 0.005, 0.0132], ["N", 0.173, 0.1698, 0.0138], ["N", 0.3366, 0.5024, 0.0141], ["N", 0.5017, 0.8365, 0.0143], ["N", 0.5062, 0.3354, 0.0136], ["N", 0.6694, 0.6676, 0.0139], ["N", 0.8381, 0.0024, 0.0138], ["N", 0.6704, 0.1679, 0.0137], ["N", 0.8359, 0.5013, 0.014], ["N", 0.0039, 0.8363, 0.0139], ["N", 0.0039, 0.3359, 0.0142], ["Ga", 0.1668, 0.6667, 0.0561], ["Ga", 0.3342, 0.0011, 0.0558], ["Ga", 0.1677, 0.1669, 0.0561], ["Ga", 0.3338, 0.5004, 0.0562], ["Ga", 0.5001, 0.834, 0.0563], ["Ga", 0.501, 0.3335, 0.0559], ["Ga", 0.6673, 0.6666, 0.056], ["Ga", 0.8342, 0.0004, 0.0561], ["Ga", 0.6669, 0.1669, 0.056], ["Ga", 0.8333, 0.5001, 0.056], ["Ga", 0.0001, 0.8335, 0.056], ["Ga", 0.0005, 0.3338, 0.0564], ["N", 0.0, 0.5, 0.0701], ["N", 0.1667, 0.8333, 0.0701], ["N", 0.0, 0.0, 0.0701], ["N", 0.1667, 0.3333, 0.0701], ["N", 0.3333, 0.6667, 0.0701], ["N", 0.3333, 0.1667, 0.0701], ["N", 0.5, 0.5, 0.0701], ["N", 0.6667, 0.8333, 0.0701], ["N", 0.5, 0.0, 0.0701], ["N", 0.6667, 0.3333, 0.0701], ["N", 0.8333, 0.6667, 0.0701], ["N", 0.8333, 0.1667, 0.0701], ["Ga", 0.0, 0.5, 0.1125], ["Ga", 0.1667, 0.8333, 0.1125], ["Ga", 0.0, 0.0, 0.1125], ["Ga", 0.1667, 0.3333, 0.1125], ["Ga", 0.3333, 0.6667, 0.1125], ["Ga", 0.3333, 0.1667, 0.1125], ["Ga", 0.5, 0.5, 0.1125], ["Ga", 0.6667, 0.8333, 0.1125], ["Ga", 0.5, 0.0, 0.1125], ["Ga", 0.6667, 0.3333, 0.1125], ["Ga", 0.8333, 0.6667, 0.1125], ["Ga", 0.8333, 0.1667, 0.1125], ["N", 0.1667, 0.6667, 0.1264], ["N", 0.3333, 1.0, 0.1264], ["N", 0.1667, 0.1667, 0.1264], ["N", 0.3333, 0.5, 0.1264], ["N", 0.5, 0.8333, 0.1264], ["N", 0.5, 0.3333, 0.1264], ["N", 0.6667, 0.6667, 0.1264], ["N", 0.8333, 1.0, 0.1264], ["N", 0.6667, 0.1667, 0.1264], ["N", 0.8333, 0.5, 0.1264], ["N", 0.0, 0.8333, 0.1264], ["N", 1.0, 0.3333, 0.1264], ["Ga", 0.1667, 0.6667, 0.1687], ["Ga", 0.3333, 1.0, 0.1687], ["Ga", 0.1667, 0.1667, 0.1687], ["Ga", 0.3333, 0.5, 0.1687], ["Ga", 0.5, 0.8333, 0.1687], ["Ga", 0.5, 0.3333, 0.1687], ["Ga", 0.6667, 0.6667, 0.1687], ["Ga", 0.8333, 1.0, 0.1687], ["Ga", 0.6667, 0.1667, 0.1687], ["Ga", 0.8333, 0.5, 0.1687], ["Ga", 0.0, 0.8333, 0.1687], ["Ga", 1.0, 0.3333, 0.1687], ["N", 0.0, 0.5, 0.1826], ["N", 0.1667, 0.8333, 0.1826], ["N", 0.0, 0.0, 0.1826], ["N", 0.1667, 0.3333, 0.1826], ["N", 0.3333, 0.6667, 0.1826], ["N", 0.3333, 0.1667, 0.1826], ["N", 0.5, 0.5, 0.1826], ["N", 0.6667, 0.8333, 0.1826], ["N", 0.5, 0.0, 0.1826], ["N", 0.6667, 0.3333, 0.1826], ["N", 0.8333, 0.6667, 0.1826], ["N", 0.8333, 0.1667, 0.1826], ["Ga", 0.0, 0.5, 0.225], ["Ga", 0.1667, 0.8333, 0.225], ["Ga", 0.0, 0.0, 0.225], ["Ga", 0.1667, 0.3333, 0.225], ["Ga", 0.3333, 0.6667, 0.225], ["Ga", 0.3333, 0.1667, 0.225], ["Ga", 0.5, 0.5, 0.225], ["Ga", 0.6667, 0.8333, 0.225], ["Ga", 0.5, 0.0, 0.225], ["Ga", 0.6667, 0.3333, 0.225], ["Ga", 0.8333, 0.6667, 0.225], ["Ga", 0.8333, 0.1667, 0.225], ["N", 0.1667, 0.6667, 0.2388], ["N", 0.3333, 1.0, 0.2388], ["N", 0.1667, 0.1667, 0.2388], ["N", 0.3333, 0.5, 0.2388], ["N", 0.5, 0.8333, 0.2388], ["N", 0.5, 0.3333, 0.2388], ["N", 0.6667, 0.6667, 0.2388], ["N", 0.8333, 1.0, 0.2388], ["N", 0.6667, 0.1667, 0.2388], ["N", 0.8333, 0.5, 0.2388], ["N", 0.0, 0.8333, 0.2388], ["N", 1.0, 0.3333, 0.2388], ["H", 0.3333, 1.0, 0.2609], ["H", 0.1667, 0.1667, 0.2609], ["H", 0.3333, 0.5, 0.2609], ["H", 0.5, 0.8333, 0.2609], ["H", 0.6667, 0.6667, 0.2609], ["H", 0.6667, 0.1667, 0.2609], ["H", 0.8333, 0.5, 0.2609], ["H", 0.0, 0.8333, 0.2609], ["H", 1.0, 0.3333, 0.2609], ["Sc", 0.8312, 0.4977, 0.673], ["O", 0.9584, 0.1661, 0.7063], ["O", 0.3379, 0.4931, 0.9172], ["O", 0.6098, 0.9929, 0.6993], ["Sc", 0.4853, 0.8182, 0.6737], ["O", 0.9836, 0.3021, 0.7539], ["O", 0.8343, 0.0312, 0.9094], ["O", 0.8492, 0.1763, 0.9602], ["O", 0.5345, 0.3522, 0.9062], ["O", 0.5165, 0.7311, 0.8508], ["Sc", 0.6784, 0.9993, 0.9375], ["Ga", 0.9808, 0.3444, 0.7148], ["O", 0.3229, 0.8746, 0.8451], ["O", 0.1675, 0.5261, 0.8495], ["Sc", 0.3403, 0.5369, 0.8333], ["O", 0.1898, 0.1897, 0.914], ["Ga", 0.887, 0.0226, 0.8344], ["O", 0.4859, 0.4925, 0.6478], ["Sc", 0.3044, 0.4767, 0.6763], ["O", 0.5074, 0.0071, 0.9586], ["O", 0.1495, 0.8476, 0.6476], ["O", 0.0422, 0.686, 0.8601], ["O", 0.1414, 0.1418, 0.7519], ["Ga", 0.5691, 0.0147, 0.7363], ["O", 0.5314, 0.019, 0.8105], ["Ga", 0.337, 0.3462, 0.939], ["O", 0.6336, 0.8096, 0.6477], ["O", 0.0567, 0.7774, 0.7534], ["O", 0.3703, 0.3816, 0.8552], ["O", 0.6813, 0.3206, 0.9592], ["Sc", 0.2252, 0.8408, 0.7277], ["O", 0.2959, 0.8066, 0.6895], ["Ga", 0.477, 0.8518, 0.8297], ["O", 0.4799, 0.6514, 0.6924], ["Sc", 0.0257, 0.5145, 0.8806], ["Sc", 0.0343, 0.3471, 0.794], ["O", 0.6589, 0.4905, 0.694], ["O", 0.9933, 0.9833, 0.6473], ["O", 0.0584, 0.8535, 0.91], ["Sc", 0.1691, 0.6811, 0.824], ["O", 0.0107, 0.7774, 0.8081], ["O", 0.4212, 0.2971, 0.7505], ["O", 0.7118, 0.0162, 0.7601], ["Sc", 0.0034, 0.6844, 0.9374], ["O", 0.3926, 0.9084, 0.7483], ["O", 0.346, 0.6941, 0.809], ["Sc", 0.0556, 0.9425, 0.781], ["O", 0.5567, 0.26, 0.8403], ["O", 0.5144, 0.1928, 0.6956], ["O", 0.4956, 0.9979, 0.6485], ["Sc", 0.3292, 0.0035, 0.6705], ["O", 0.7027, 0.5362, 0.866], ["Ga", 0.9749, 0.8162, 0.6649], ["O", 0.3376, 0.6717, 0.96], ["O", 0.1751, 0.6668, 0.9122], ["Sc", 0.3526, 0.836, 0.9338], ["O", 0.8542, 0.6708, 0.9605], ["Sc", 0.6503, 0.6649, 0.6732], ["Sc", 0.8353, 0.178, 0.8802], ["Ga", 0.6791, 0.1253, 0.7858], ["O", 0.2444, 0.062, 0.8597], ["O", 0.8398, 0.8482, 0.8504], ["O", 0.8562, 0.3566, 0.8622], ["O", 0.9984, 0.5272, 0.6474], ["Sc", 0.1809, 0.5052, 0.9358], ["O", 0.6671, 0.6791, 0.9086], ["Sc", 0.6201, 0.3505, 0.7324], ["O", 0.3458, 0.998, 0.9126], ["O", 0.7836, 0.5366, 0.7482], ["O", 0.8398, 0.8046, 0.6923], ["O", 0.6728, 0.3335, 0.6477], ["Sc", 0.6791, 0.8302, 0.8785], ["O", 0.7956, 0.518, 0.8144], ["Ga", 0.282, 0.2559, 0.7796], ["Sc", 0.986, 0.1466, 0.6652], ["Sc", 0.1786, 0.0089, 0.9366], ["O", 0.0005, 0.6842, 0.6932], ["O", 0.8192, 0.2639, 0.8066], ["O", 0.1497, 0.3189, 0.6481], ["Sc", 0.5201, 0.6649, 0.9363], ["O", 0.3048, 0.6471, 0.6489], ["O", 0.6251, 0.1948, 0.7541], ["Ga", 0.2786, 0.1861, 0.7228], ["O", 0.489, 0.4917, 0.9606], ["Ga", 0.7064, 0.5352, 0.9071], ["O", 0.6975, 0.1832, 0.9136], ["O", 0.8222, 0.6589, 0.6459], ["Ga", 0.5285, 0.3777, 0.8649], ["O", 0.3497, 0.1614, 0.646], ["O", 0.0025, 0.4962, 0.9598], ["O", 0.7268, 0.0134, 0.8531], ["Sc", 0.8717, 0.6863, 0.8422], ["O", 0.1707, 0.3343, 0.9603], ["Sc", 0.9263, 0.6009, 0.7805], ["O", 0.0563, 0.5372, 0.7933], ["O", 0.8968, 0.8855, 0.7525], ["Ga", 0.8413, 0.3454, 0.9376], ["Ga", 0.1467, 0.6415, 0.6724], ["O", 0.2623, 0.0955, 0.7981], ["O", 0.3243, 0.3187, 0.6945], ["Sc", 0.6715, 0.1649, 0.6741], ["Sc", 0.3832, 0.0735, 0.8271], ["O", 0.5258, 0.8374, 0.9131], ["Sc", 0.1993, 0.8808, 0.8794], ["O", 0.86, 0.5097, 0.9131], ["O", 0.0106, 0.1741, 0.8581], ["O", 0.0303, 0.0267, 0.9602], ["Sc", 0.4908, 0.33, 0.6696], ["O", 0.6546, 0.8359, 0.9619], ["O", 0.3557, 0.1902, 0.9576], ["O", 0.9975, 0.3471, 0.9121], ["O", 0.8198, 0.3401, 0.6999], ["O", 0.2406, 0.3764, 0.7997], ["Sc", 0.8825, 0.7283, 0.7275], ["Sc", 0.9145, 0.075, 0.7488], ["Sc", 0.1969, 0.2072, 0.87], ["O", 0.8255, 0.1589, 0.648], ["O", 0.9603, 0.0702, 0.7977], ["O", 0.184, 0.8436, 0.9602], ["Sc", 0.0031, 0.1615, 0.9354], ["Ga", 0.7507, 0.3512, 0.8313], ["O", 0.1387, 0.4926, 0.6973], ["Sc", 0.5247, 0.1836, 0.9312], ["O", 0.2298, 0.0105, 0.708]]}, "definitions": "The barrier for holes is the channel's valence edge less the insulator's, and that for electrons is the insulator's conduction edge less the channel's. By our own rule, the glass's valence edge passes over one filled level for every 20 anions, which in oxides usually puts it 0.2 to 0.7 eV under the highest, and with nitrogen can put it further. Its conduction edge passes over up to as many empty levels that are spread over fewer than ten atoms.", "run_times": ["r²SCAN and HSE06 on the channel's crystal (4 atoms): 11 s on 16 vCPUs (Intel Xeon).", "melt, quench and vibrations of the glass with PET-MAD, 6 runs (110 atoms): 2,546 to 2,725 s each on 4 vCPUs (Intel Xeon).", "r²SCAN relaxation of the glass in the DFT code, 6 runs (110 atoms): 106 to 721 s each on 16 vCPUs (AMD EPYC, Intel Xeon).", "levels of the glass in the DFT code, once with HSE06 and twice with dielectric-dependent PBE0, 6 runs (110 atoms): 258 to 551 s each on 16 vCPUs (AMD EPYC, Intel Xeon).", "melt and quench of the insulator on the channel with PET-MAD, 10 runs (292 atoms): 1,356 to 5,800 s each on 16 vCPUs (AMD EPYC).", "r²SCAN relaxation of the stack in the DFT code, 10 runs (382 atoms): 330 to 889 s each on 16 vCPUs (AMD EPYC, Intel Xeon)."]}